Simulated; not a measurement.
{"formula": "Fe7Rh", "space_group": "Im-3m", "property": "plasma frequency and Fermi velocity", "method": {"name": "r²SCAN", "program": "The DFT code and BoltzTraP2 26.3.1", "known_error": "In our tests on 28 metals, its plasma frequencies missed the measured ones by 13% in the median and were mostly too high, most of all in the magnets Fe and FeSn, at 1.7 and 2.6 times the measured."}, "notes": ["BoltzTraP2 interpolated the bands from 195 irreducible k-points. The sums over the Fermi surface are at 300 K, without spin–orbit coupling. The plasma frequency is Drude's, unscreened. All electrons are taken to have one mean free path λ, which isn't calculated. Correlations that make electrons heavier are left out.", "These are the figures of the magnetic order that is given, and can change much with that order.", "The remaining notes are on the crystal's structure and ground state.", "r²SCAN puts the magnetic metals Cr, Fe and Co too low in energy beside many of their compounds, so one that has been made can seem unstable, most of all where that element is among its competing phases.", "r²SCAN can give a metal moments that are too large, or that the real one lacks, and can choose the wrong order."], "caution": "The crystal's structure or ground state is in some doubt; see the notes after the results.", "values": {"plasma_frequency_eV": 5.26, "rms_fermi_velocity_1e5_m_per_s": 4.06, "resistivity_times_mean_free_path_1e-16_ohm_m2": 10.1, "spin_polarisation_of_current_percent": 49}, "structure": {"cell": {"a": 5.794}, "sites": [["Fe", "6b", 0, 0.5, 0.5], ["Fe", "8c", 0.25, 0.25, 0.25], ["Rh", "2a", 0, 0, 0]], "relaxed_in": "r²SCAN", "starting_structure": "a calculated one, made by putting other elements into a structure from the Materials Project or the Crystallography Open Database and relaxing it with the learned potential PET-OMat"}, "ground_state": {"method": "r²SCAN", "program": "dft", "energy_above_hull_meV_per_atom": 7, "magnetic_order": "ferromagnetic"}, "notes_on_the_results": {"notes": ["The mean plasma frequency is 4.54 eV for the majority spin and 2.66 eV for the minority spin, which add in squares. In these sums the two spins have 0.11 and 0.67 states per eV and atom, with root-mean-square velocities of 9.28 and 2.22 × 10⁵ m/s. With one relaxation time, the current's spin polarisation is 49%, in favour of the majority spin.", "The remaining notes are on the crystal's structure and ground state.", "The ground state leaves out spin–orbit coupling, which is strong on Rh, and can change or remove the moments, and with them the order and any gap."]}, "run_times": {"this_property": ["r²SCAN single point with band energies, 2 runs (8 atoms, 10×10×10 k-mesh, spin-polarised): 17 s (bands at 35 k-points) and 32 s (bands at 84 k-points) on 4 vCPUs (AMD EPYC).", "r²SCAN single point with band energies, 3 runs (8 atoms, 10×10×10 k-mesh, spin-polarised): from 14 s (bands at 195 k-points) to 18 s (bands at 320 k-points) on 16 vCPUs (AMD EPYC), summing to 50 s.", "BoltzTraP2, band interpolation and Boltzmann transport, 3 runs (8 atoms): from 39 s (16 bands, 35 irreducible k-points) to 44 s (19 bands, 195 irreducible k-points) on 4 vCPUs (AMD EPYC), summing to 2.1 min.", "Together these used 25 vCPU-minutes."]}}